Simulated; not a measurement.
{"formula": "CdSiAs2", "space_group": "I-42d", "property": "relaxed structure and ground state", "method": {"name": "r²SCANh", "program": "dft", "in_general": "The crystal is relaxed with density functional theory in a plane-wave PAW code, using r²SCANh, a hybrid of r²SCAN with a tenth of exact exchange, with spin. DFT starts from a learned potential's guess (PET-MAD or PET-OMat) where that lies near the starting structure, and from the starting structure too where the guess goes far. A few collinear magnetic orders are tried wherever a moment survives, and the relaxation keeps the starting symmetry unless such an order lowers it. All this is at 0 K, for perfectly ordered crystals, without zero-point energy, spin–orbit coupling, a Hubbard U or long-range dispersion forces. Here r²SCAN relaxes each crystal first and searches its magnetic orders. r²SCANh then relaxes it again on a coarser k-mesh, and its energy is corrected to the usual mesh by the change that r²SCAN shows between the two. That leaves an error of about 2 meV per atom in an insulator, and up to 20 in a metal. Where both functionals give a crystal no moments and a gap of over 0.15 eV, and r²SCAN shows that the coarser mesh displaces its structure, that is corrected in the same way."}, "structure": {"cell": {"a": 5.905, "c": 10.912}, "sites": [["Cd", "4a", 0, 0, 0], ["Si", "4b", 0, 0, 0.5], ["As", "8d", 0.2908, 0.25, 0.125]], "relaxed_in": "r²SCANh", "starting_structure": "a calculated one from the Materials Project", "before_relaxation": {"space_group": "I-42d", "cell": {"a": 5.915, "c": 10.983}, "sites": [["Cd", "4a", 0, 0, 0], ["Si", "4b", 0, 0, 0.5], ["As", "8d", 0.2907, 0.25, 0.125]]}}, "values": {"volume_Å3_per_atom": 23.78, "density_g_per_cm3": 5.07, "formation_energy_eV_per_atom": -0.221, "band_gap_eV": 1.61, "least_direct_gap_eV": 1.61, "magnetic_order": "none"}, "notes_on_the_results": {"notes": ["Relaxed CdSiAs₂: space group I-42d, 8 atoms in the primitive cell, 23.78 Å³ per atom, 5.07 g/cm³", "Neighbours: Cd has 4 As at 2.64 Å [CdAs₄ tetrahedron, angles 105 to 118°]. Si has 4 As at 2.36 Å [SiAs₄ tetrahedron]. As has 2 Si at 2.36 Å (117° apart) and 2 Cd at 2.64 Å.", "Formation energy: −0.221 eV per atom, from hcp Cd (space group P6_3/mmc), Si (space group Fd-3m) and grey As (space group R-3m).", "Magnetism: no moments.", "r²SCAN had relaxed the crystal to 23.94 Å³ per atom.", "Band gap (r²SCANh): 1.61 eV, direct, at Γ. On this structure r²SCAN's gap is 1.14 eV, and direct."]}, "run_times": {"this_calculation": ["r²SCAN single point, 4 runs (8 atoms): from 7 s (32 k-points) to 18 s (75 k-points, spin-polarised) on 4 vCPUs, summing to 57 s.", "r²SCAN relaxation (8 atoms, 75 k-points, 5 steps): 21 s on 4 vCPUs (Intel Xeon).", "r²SCANh relaxation (8 atoms, 32 k-points, 5 steps): 18 s on 16 vCPUs (AMD EPYC).", "r²SCAN single point with band energies, 2 runs (8 atoms, 75 k-points): 12 s (bands at 38 k-points) and 12 s (bands at 11 k-points) on 4 vCPUs (Intel Xeon).", "r²SCANh single point with band energies (8 atoms, 75 k-points, bands at 3 k-points): 58 s on 16 vCPUs (Intel Xeon).", "Together these used 27 vCPU-minutes."]}}